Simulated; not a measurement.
{"title": "On bare Cu₂O(111), BCl₃ converts the oxide: one Cu atom leaves with Cl ligands, and the rest of the reagent stays", "sort": "conversion", "process": "A model of a step in thermal atomic layer etching. Materials and reagents are varied systematically, so this pair needn't be a known or workable etch.", "surface": "bare Cu₂O(111). The reacting atom is one of the top Cu atoms, chosen for its low coordination. It starts with 1 O as neighbours.", "notation": "Each energy is that of its equation's right side less the left, so it's negative where energy is released. What isn't in square brackets is a gas.", "series": [{"series": "On oxides, BCl₃ converts the oxide: a metal atom leaves with Cl ligands, and the rest of the reagent stays", "what_changes": "the surface", "here": "bare Cu₂O(111)"}, {"series": "On bare Cu₂O(111), a reagent converts the oxide: one Cu atom leaves with Cl ligands, and the rest of the reagent stays", "what_changes": "the reagent", "here": "BCl₃"}, {"series": "On bare Cu₂O(111), MCl₃ converts the oxide: one Cu atom leaves with Cl ligands, and the rest of the reagent stays", "what_changes": "the central atom M", "here": "B"}], "method": {"slab": "The slab was cut from the bulk crystal, with 4 trilayers, of which the lowest 2 are held. Its back is bare and relaxed. A search with a learned potential then led to a lower form of its top, which DFT confirmed and relaxed. For this record DFT relaxed all but the 48 held atoms of the slab's 96 (Cu₆₄O₃₂), in a periodic cell of 11.96 by 11.96 Å at 120° (1.24 nm²) that is 27.5 Å high.", "dft": "Plane-wave PAW DFT in our DFT code, with a cutoff of 570 eV (around which the plane waves fade out), the Γ point alone, Gaussian smearing of 0.02 eV and a dipole correction. Each gas is one molecule in a box, at the same cutoff. Structures were converged on r²SCAN+rVV10's own forces, to 0.03 eV/Å unless a doubt says otherwise, by our optimiser, in which a learned potential only chooses the next point. Each energy is then a single point with a search for lower electronic states, magnetic ones included. The values in HSE06-D3(BJ), rev-vdW-DF2 and RPBE are such single points on r²SCAN+rVV10's structures, and not those methods' own minima or saddles. RPBE has no dispersion term, so can put a state that dispersion binds, as it does a large adsorbed molecule, far too high.", "search": "Each changed surface was searched with the potential PET-MAD-S 1.6, learned from r²SCAN without spin, with D3(BJ) added, in 816 relaxations from random starts, short hot dynamics, ligands placed anew and hops of anions. Only forms in which every ligand is whole and bonded to some metal atom or the new centre, and no other metal atom has moved by over 1.6 Å, were counted. Those counts include a deeper search, from new starts and with more moves of anions, for the surface with 1 B in place of its Cu atom, and 2 Cl adsorbed. Molecules' shapes and spins were searched with the learned potential OrbMol-v2. DFT relaxed the lowest one or few of each, and its own lowest is given. A lower form may exist."}, "known_errors": ["This sort of step hasn't been checked against measurements on surfaces.", "A search with twice the effort and another seed led DFT to a form of one of the changed surfaces over 0.1 eV lower in 11 of 46 repeated cases (by up to 1.33 eV). Those repeats were made without any deeper search. On halides, slabs with 1.5 to 2.1 times the atoms changed 12 cases' energies by 0.076 eV on average (2.1% of their mean size), and by at most 0.22. VASP, on the same structures and where it found the same total moments, changed 26 cases' energies by 0.035 eV on average (1.3% of their mean size), and by at most 0.18. A finer k-mesh changed 24 cases' energies by 0.007 eV on average (0.2% of their mean size), and by at most 0.08.", "With two or more ligands on the atom, one search alone can miss a far lower form. ", "Molecules and crystals passed our check of the changes between like cases, against measured or tabulated enthalpies, which include the vibrations that these energies lack. r²SCAN+rVV10's mean errors, with their shares of the enthalpies' mean size, were 0.17 eV (5%) for 19 sublimations of halides, 0.10 eV (9%) for 13 gaseous dimers and adducts, 0.31 eV (33%) for 9 gas reactions that each exchange two to four F for Cl (half of it from InF₃ alone) and 0.33 eV (35%) for 4 reactions that form gaseous acetylacetonates. In the first two groups its values mostly lie above the enthalpies. On r²SCAN+rVV10's structures the four shares were 4, 8, 50 and 52% in HSE06-D3(BJ); 11, 10, 39 and 46% in rev-vdW-DF2; 43, 42, 41 and 53% in RPBE; 4, 5, 35 and 24% in ωB97M-V.", "Energies are electronic ones, extrapolated to no smearing, with no zero-point, thermal or entropy terms and no spin–orbit coupling. They hold for this slab and coverage, and the slab's size wasn't varied for this case.", "These are differences between minima. No barrier was calculated, nor any decomposition of the ligands, and each gas is the one written molecule, though some would condense or form larger ones.", "A conversion counts from the free reagent and the bare surface, so it includes the binding of all that stays. The merely adsorbed reagent may lie far lower, so a negative value doesn't show that the oxide is etched."], "doubts": ["This is the stoichiometric face, whose singly bonded Cu atoms move easily. A face without them may be more stable, and wasn't tried.", "Some of these results are doubtful; see the notes after them."], "values": [{"quantity": "energy of the conversion", "definition": "[the starting surface] + BCl₃ → [the surface with 1 B in place of its Cu atom, and 2 Cl adsorbed] + CuCl", "eV": {"r²SCAN+rVV10": -1.45, "HSE06-D3(BJ)": -1.61, "rev-vdW-DF2": -1.35, "RPBE": -1.24}, "agreement": "The 3 methods with dispersion agree on the sign, and span 0.26 eV, or 18% of r²SCAN+rVV10's value. RPBE, without dispersion, has the same sign as r²SCAN+rVV10."}], "notes": ["In the search for the surface with 1 B in place of its Cu atom, and 2 Cl adsorbed, the learned potential met a form 0.26 eV below its own lowest, in which the surface rebuilt itself, and which DFT didn't calculate. That form was passed over, so the state may be metastable.", "In the converted surface, 2 of the surface's own O have changed site. That state's energy includes this, on which the methods can differ much."], "states": {"about": "All of these are r²SCAN+rVV10's, unless a key names another method. An atom's number is its place in the cell, and a bonded neighbour is any atom within about 1.3 times the sum of the covalent radii. Atoms' moments are Hirshfeld's. A slab's gap and edges are those of the whole thin slab at its k-points, surface states and underside included, so they aren't the material's own. Where a molecule has no bound empty level, its LUMO is a state of its box. The dipole is the whole cell's, and is positive where its positive end is on top. Numbers differ from state to state. Positions are those of the reacting atom, its ligands and their bonded neighbours, or of the atoms around a vacancy, with the vacuum along +z.", "each": [{"state": "the starting surface", "formula": "Cu₆₄O₃₂", "bonded_neighbours_Å": {"Cu80": "O72 1.89, Cu81 2.40, Cu87 2.43, Cu61 2.48, Cu90 2.52"}, "bonds_that_tie_it_to_the_surface_Å": {"Cu80": [1.89]}, "bader_charges_e": {"Cu80": 0.33}, "gap_eV": {"r²SCAN+rVV10": 0.86, "HSE06-D3(BJ)": 2.01}, "band_edges_from_the_vacuum_eV": {"r²SCAN+rVV10": {"highest_filled": -5.03, "lowest_empty": -4.17}, "HSE06-D3(BJ)": {"highest_filled": -5.62, "lowest_empty": -3.61}}, "dipole_e_Å": 0.13, "positions_Å": "Cu61 1.25 4.76 11.30; O72 2.68 5.70 12.08; Cu80 2.26 4.59 13.55; Cu81 1.13 2.50 13.93; Cu87 3.98 2.90 13.88; Cu90 -0.21 4.98 13.88"}, {"state": "BCl₃", "formula": "BCl₃", "bonded_neighbours_Å": {"B1": "Cl4 1.74, Cl3 1.74, Cl2 1.74"}, "bader_charges_e": {"B1": 2.12, "Cl4": -0.71}}, {"state": "the surface with 1 B in place of its Cu atom, and 2 Cl adsorbed", "formula": "Cu₆₃BO₃₂Cl₂", "other_starts_relaxed_by_dft_lie_higher_by_eV": [0.03, 0.12], "bonded_neighbours_Å": {"B96": "O94 1.35, O72 1.37, O76 1.44"}, "bonds_that_tie_it_to_the_surface_Å": {"B96": [1.35, 1.37, 1.44]}, "ligands'_bonds_to_metal_atoms_Å": ["Cl: Cl97–Cu78 2.18, Cl97–Cu82 2.19, Cl97–Cu91 2.56", "Cl: Cl98–Cu79 2.12, Cl98–Cu86 2.21"], "bader_charges_e": {"B96": 2.42, "Cl97": -0.51, "Cl98": -0.54, "sum over the ligands": -1.05}, "moments_muB": {"cell": 2.0, "Cu80": 0.39, "Cu77": 0.15, "O92": 0.12}, "gap_eV": {"r²SCAN+rVV10": 0.05, "HSE06-D3(BJ)": 0.47}, "band_edges_from_the_vacuum_eV": {"HSE06-D3(BJ)": {"highest_filled": -6.13, "lowest_empty": -5.66}}, "dipole_e_Å": -0.25, "positions_Å": "O72 1.63 4.78 14.24; O76 2.74 5.45 12.23; Cu78 7.91 5.82 13.82; Cu79 5.70 0.73 13.77; Cu82 7.12 3.53 14.45; Cu86 4.58 2.98 14.40; Cu91 5.42 6.15 13.76; O94 4.04 4.82 14.13; B96 2.81 5.02 13.61; Cl97 6.89 5.33 15.68; Cl98 5.56 1.52 15.73"}, {"state": "CuCl", "formula": "CuCl", "bonded_neighbours_Å": {"Cu1": "Cl2 2.02"}, "bader_charges_e": {"Cu1": 0.53, "Cl2": -0.53}, "homo_lumo_gap_eV": {"r²SCAN+rVV10": 2.47, "HSE06-D3(BJ)": 3.8}, "positions_Å": "Cu1 7.72 8.76 8.61; Cl2 8.28 7.24 7.40"}]}, "notes_on_the_results": {"doubts": ["In the surface with 1 B in place of its Cu atom, and 2 Cl adsorbed the gap has closed, or nearly, so electrons have probably moved in a way that this functional and cell describe poorly."]}, "run_times": ["r²SCAN+rVV10 relaxation in our DFT code, with the learned potential PET-MAD choosing the steps, 15 runs (96 to 98 atoms): 83 to 384 s each on 16 vCPUs (AMD EPYC, Intel Xeon).", "r²SCAN+rVV10 single point in our DFT code, with a search for lower electronic states, 15 runs (96 to 98 atoms): 129 to 776 s each on 16 vCPUs (AMD EPYC, Intel Xeon).", "search for low forms with the learned potential PET-MAD and D3(BJ), 4 runs (96 to 98 atoms): 2,173 to 4,487 s each on 16 vCPUs (AMD EPYC, Intel Xeon).", "search for low forms with the learned potential PET-MAD and D3(BJ) (96 atoms): 1,733 s on 32 vCPUs (AMD EPYC).", "rev-vdW-DF2 single point in our DFT code, with a search for lower electronic states, 2 runs (96 to 98 atoms): 81 to 96 s each on 16 vCPUs (AMD EPYC).", "RPBE single point in our DFT code, with a search for lower electronic states, 2 runs (96 to 98 atoms): 65 to 133 s each on 16 vCPUs (AMD EPYC, Intel Xeon).", "HSE06-D3(BJ) single point in our DFT code, with a search for lower electronic states (96 atoms): 25 s on one H200.", "search for a molecule's low forms with the learned potential OrbMol-v2, 2 runs (2 to 4 atoms): 10 to 14 s each on 8 vCPUs (AMD EPYC).", "r²SCAN+rVV10 relaxation of a molecule in our DFT code, with the learned potential OrbMol-v2 choosing the steps, 2 runs (2 to 4 atoms): 14 to 15 s each on 16 vCPUs (AMD EPYC).", "r²SCAN+rVV10 single point of a molecule in our DFT code, with a search for lower electronic states, 2 runs (2 to 4 atoms): 34 to 54 s each on 8 vCPUs (AMD EPYC).", "rev-vdW-DF2 single point of a molecule in our DFT code, with a search for lower electronic states, 2 runs (2 to 4 atoms): 20 to 27 s each on 8 vCPUs (AMD EPYC).", "RPBE single point of a molecule in our DFT code, with a search for lower electronic states, 2 runs (2 to 4 atoms): 12 to 15 s each on 8 vCPUs (AMD EPYC).", "HSE06-D3(BJ) single point of a molecule in our DFT code, with a search for lower electronic states, 2 runs (2 to 4 atoms): 23 to 31 s each on 8 vCPUs (AMD EPYC).", "ωB97M-V single point of a molecule in our DFT code, with a search for lower electronic states, 2 runs (2 to 4 atoms): 79 to 93 s each on 8 vCPUs (AMD EPYC).", "HSE06-D3(BJ) single point in our DFT code, with a search for lower electronic states (98 atoms): 2,460 s on 16 vCPUs (Intel Xeon)."]}